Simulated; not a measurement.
{"property": "migration barrier of a dopant or an impurity", "host": "Al2O3", "host_structure": "θ-phase", "guest": "V", "defect": "interstitial V", "charge": 3, "unpaired_electrons": 2, "choice_of_charge": "A rough first look in r²SCAN tried the charges +5, +4, +3 and +2. This one was taken as the lowest of those over part of the gap. It needn't be the stable one at a given Fermi level.", "definition": "The highest point of the lowest path that was found on which the guest can travel without end in at least one direction, counted from the defect's lowest form (a form is a relaxed local minimum), at a fixed charge and spin. As for diffusion in equilibrium, the path needn't pass through that form, though a guest that starts there has to get out of it first. The guest may take a host atom's site while that atom stays beside it (within 3.3 Å for the lowest form, unless the path has a lower one, and about 4.7 Å on the way, or 0.3 Å more in the larger cell). It leaves out the energy to form the defect, and any trapping at others.", "method": "Plane-wave PAW DFT in our DFT code, on the host's r²SCAN lattice, with the supercell fixed and all atoms free. Forms were relaxed from many starts and joined by climbing-image elastic bands, in r²SCAN at 420 eV, in 100 sites with one mean-value k-point. The search then went on from its low forms and hops in 240 sites with the Γ point. In all it took 304 relaxations and 265 bands in r²SCAN. r²SCAN's barrier is from single points on the deciding structures, at 520 eV with one mean-value k-point. HSE06's adds to each of those the change from r²SCAN to HSE06 in the 100-site cell, where both relaxed the forms and the bands. HSE06 had no search of its own. The number of unpaired electrons was held, and a path on which it changes could be lower. A charged cell has a uniform background, and no correction, which would nearly cancel in a barrier. There is no zero-point, thermal, spin–orbit or added dispersion term.", "known_errors": "Against measured barriers of interstitials, r²SCAN missed 13 in covalent semiconductors, mostly silicon, by 0.11 eV on average (at worst 0.75 too low); 5 of H, Li and He in TiO₂, SnO₂ and In₂O₃ by 0.42 eV on average (at worst 1.15 too low); and 10 loosely measured ones, most in nitrides, by 0.43 eV on average (at worst 1.15 too low). HSE06 did about as well. None was of a halogen or in HfO₂, ZrO₂ or Al₂O₃, and a measured barrier can include trapping or be along a harder direction. The search can miss a lower form or path. A second one, with other random starts and twice the effort, moved 3 of 97 barriers by over 0.1 eV. VASP, on the same structures, came within 0.02 eV of 18 r²SCAN barriers of closed-shell defects in hosts with a gap, on average, and 0.11 at worst.", "migration_barrier_eV": {"r2SCAN": 0.66, "HSE06": 0.74}, "r2SCAN_barrier_is_for_travel": "along [0 1 0]", "directions": {"about": "These are r²SCAN's as relaxed, and those by extent count from form A. Directions and planes are in the conventional cell, and stand for their equivalents, which together may span more dimensions than one path does. All but the lowest had a lighter search, and so are upper bounds.", "r2SCAN_barriers_by_extent_of_travel_eV": {"along [0 1 0]": 0.66, "within the (1 0 0) plane": 1.34, "in all three dimensions": 1.63}, "if_it_never_rests_on_a_host_site": {"r2SCAN_barrier_eV": 0.54, "from_a_form_whose_r2SCAN_energy_is_eV": 0.12, "which_is": "V 0.7 Å from a site of Al, with a displaced Al atom 2.5 Å from it. Nearest to the guest are 3 O at 1.85 to 1.92 Å and 1 O at 2.17 Å."}}, "path": {"about": "Structures and energies here are r²SCAN's as relaxed, before the final single points, and energies count from form A. A letter stands for all of a form's copies by symmetry, and a hop may be taken either way. Up to five of the lowest forms are listed, with those on the path. Other atoms than those named may lie well off their sites.", "forms": {"A": {"r2SCAN_energy_eV": 0.0, "is": "V on a site of Al, with a displaced Al atom 3.3 Å from it. Nearest to the guest are 6 O at 1.91 to 2.08 Å."}, "B": {"r2SCAN_energy_eV": 0.07, "is": "V on a site of Al, with a displaced Al atom 2.7 Å from it. Nearest to the guest are 6 O at 1.94 to 2.18 Å."}, "C": {"r2SCAN_energy_eV": 0.12, "is": "V 0.7 Å from a site of Al, with a displaced Al atom 2.5 Å from it. Nearest to the guest are 3 O at 1.85 to 1.92 Å and 1 O at 2.17 Å."}, "D": {"r2SCAN_energy_eV": 0.12, "is": "V on a site of Al, with a displaced Al atom 2.8 Å from it. Nearest to the guest are 6 O at 1.89 to 2.10 Å."}, "E": {"r2SCAN_energy_eV": 0.24, "is": "V on a site of Al, with a displaced Al atom 2.8 Å from it. Nearest to the guest are 6 O at 1.89 to 2.18 Å."}, "F": {"r2SCAN_energy_eV": 0.28, "is": "V between the sites. Nearest to the guest are 6 O at 1.91 to 2.16 Å."}, "G": {"r2SCAN_energy_eV": 0.42, "is": "V 0.8 Å from a site of Al, with a displaced Al atom 2.5 Å from it. Nearest to the guest are 5 O at 1.79 to 2.23 Å."}, "H": {"r2SCAN_energy_eV": 0.49, "is": "V between the sites. Nearest to the guest are 5 O at 1.83 to 2.10 Å."}, "I": {"r2SCAN_energy_eV": 0.6, "is": "V between the sites, with a displaced Al atom 2.6 Å from it. Nearest to the guest are 3 O at 1.79 to 1.91 Å and 1 O at 2.13 Å."}}, "hops": [{"hop": 1, "between": ["H", "F"], "largest_moves": "Al by 1.1 Å and V by 0.4 Å", "r2SCAN_energies_along_it_eV": [0.49, 0.63, 0.5, 0.35, 0.28]}, {"hop": 2, "between": ["G", "H"], "largest_moves": "V by 1.1 Å", "r2SCAN_energies_along_it_eV": [0.42, 0.5, 0.6, 0.66, 0.49], "is_the_highest": true, "its_moments_or_occupations_change_on_the_way": true}, {"hop": 3, "between": ["I", "G"], "largest_moves": "Al by 0.8 Å and V by 0.5 Å", "r2SCAN_energies_along_it_eV": [0.6, 0.62, 0.59, 0.48, 0.42]}, {"hop": 4, "between": ["I", "G"], "largest_moves": "Al by 0.8 Å and V by 0.5 Å", "r2SCAN_energies_along_it_eV": [0.6, 0.62, 0.6, 0.48, 0.42]}], "a_sequence_of_hops_that_repeats": [1, 2, 3, 4, 2, 1], "at_the_highest_saddle": "Nearest to the guest are 5 O at 1.81 to 2.18 Å.", "r2SCAN_top_of_the_lowest_path_found_that_passes_through_A_as_relaxed_eV": 2.45}, "r2SCAN_as_relaxed_by_sites_in_the_supercell_eV": {"100": 0.77, "240": 0.66, "100, for the larger cell's form and saddle": 0.67}, "structures": {"about": "The cells are the host's r²SCAN ones. The atoms are those within 4.5 Å of the guest, in Å from it, as r²SCAN relaxed them. The saddle needn't lie beside the lowest form.", "space_group": "C2/m (12)", "conventional_cell_ang": [[11.807, 0.0, 0.0], [0.0, 2.909, 0.0], [-1.365, 0.0, 5.451]], "supercell_ang": [[2.729, 8.728, -10.903], [2.729, -8.728, -10.903], [-13.171, 0.0, 5.451]], "lowest_form": ["V 0.00 0.00 0.00", "O -0.31 -1.42 1.24", "O -1.90 0.07 -0.57", "O 0.13 -1.49 -1.33", "O 1.93 0.19 0.57", "O 0.14 1.59 -1.29", "O -0.29 1.61 1.28", "Al -0.01 -2.90 0.06", "Al -1.71 -1.43 -1.95", "Al 1.24 1.55 2.21", "Al -1.72 1.52 -1.96", "Al -0.02 3.05 -0.03", "O 2.35 0.06 -2.18", "Al 2.80 -1.39 0.74", "Al 1.45 -1.42 -2.55", "Al 0.09 -1.36 2.97", "Al -1.49 1.53 2.50", "Al 1.44 1.52 -2.54", "Al -3.24 0.05 0.62", "O -1.37 0.06 -3.05", "O 1.06 0.09 3.17", "O 1.83 -2.82 0.42", "O -1.86 -2.85 -0.55", "O 1.86 2.85 0.55", "Al 3.09 1.54 0.63", "O -2.64 0.17 2.33", "O -1.86 2.95 -0.54", "O 3.08 1.53 2.42", "O 3.19 -1.40 2.44", "O 4.04 -1.37 -0.55", "Al -3.14 -2.86 0.70", "O 2.38 -2.87 -2.24", "O -4.10 -1.42 0.42", "O 2.37 2.96 -2.19", "O 1.00 -2.83 3.23", "O -4.13 1.52 0.40", "O -3.55 -1.40 -2.24", "O -1.40 -2.88 -3.06", "Al -3.22 2.99 0.62", "O -3.56 1.51 -2.24", "O 4.16 1.51 -0.67", "O -1.40 2.98 -3.05", "O -0.33 -4.30 1.22"], "highest_saddle": ["V 0.00 0.00 0.00", "O 0.46 -0.92 -1.48", "O 1.82 0.48 0.45", "O -0.66 -0.89 1.64", "O -1.91 0.47 -0.29", "O 0.27 1.78 -1.21", "Al -1.16 2.11 -0.12", "O -0.65 1.90 1.56", "Al -2.27 -1.04 0.86", "Al 2.33 -1.02 -0.88", "Al 0.51 0.51 -2.82", "O 1.88 -2.34 0.37", "Al -0.93 0.56 2.87", "O -2.00 -2.30 -0.37", "Al 2.18 2.02 -0.77", "O 2.36 0.55 -2.09", "Al 2.29 0.53 2.20", "O -1.34 0.54 -3.02", "O 0.93 0.54 3.35", "O -2.91 0.41 2.23", "Al 0.50 -2.40 -2.77", "Al -0.88 -2.39 2.82", "Al -0.97 -3.71 -0.14", "Al 2.25 -2.37 2.09", "O 1.82 3.43 0.38", "Al -3.78 0.60 -0.90", "O 2.37 -2.40 -2.14", "O 0.34 -3.78 -1.38", "O -1.34 -2.38 -3.04", "O -1.95 3.57 -0.45", "O 0.83 -0.93 -3.91", "O 3.20 -0.93 2.40", "O -0.60 -3.75 1.59", "O -4.03 -0.89 0.30", "Al -2.27 -0.92 -3.35", "O 4.06 -0.91 -0.41", "O 0.95 -2.34 3.34", "O -2.83 -2.18 2.23", "O -3.60 -0.90 -2.15", "O -1.06 -0.91 4.10", "O 0.79 2.01 -3.85", "O 3.19 2.00 2.38", "O 3.98 1.99 -0.40", "Al 2.16 -3.85 -0.74", "O -4.01 2.01 0.34"]}, "warnings_in_any_run_including_those_set_aside": {"cutoff_below_recommended": "The cutoff of 420 eV is below the recommended 500 eV.", "changed_orbitals": "An atom's p, d or f electrons moved to other orbitals or atoms between two SCF runs.", "changed_spin": "The magnetic moment of an atom or the cell changed by 0.5 Bohr magnetons between two SCF runs.", "neb_electronic_states": "The barrier may be based on energies from two different electronic states.", "neb_end_point": "The first end point has a residual force of 1.09 eV/Å, so the barrier from this end point is underestimated.", "barrier_in_doubt": "The path is highest at an end point, so it has no barrier, to the accuracy of force_tolerance."}, "run_times": ["a first look at one charge, with several r²SCAN relaxations side by side, in our DFT code (101 atoms): 351 s on 16 vCPUs (AMD EPYC).", "a stretch of the search, which is many r²SCAN relaxations and elastic bands, in our DFT code, 9 runs (101 to 241 atoms): 597 to 6,974 s each on 16 vCPUs (AMD EPYC).", "r²SCAN single point, in our DFT code, 4 runs (101 atoms): 12 to 17 s each on 16 vCPUs (AMD EPYC).", "r²SCAN single point, at the higher cutoff and on the finer mesh, in our DFT code, 7 runs (241 atoms): 77 to 145 s each on 16 vCPUs (AMD EPYC).", "relaxations in r²SCAN and then in HSE06, in our DFT code, 3 runs (101 atoms): 157 to 234 s each on 16 vCPUs (AMD EPYC).", "elastic bands in r²SCAN and then in HSE06, with their ends' relaxations, in our DFT code, 4 runs (101 atoms): 918 to 1,748 s each on 16 vCPUs (AMD EPYC).", "HSE06 single point, in our DFT code (101 atoms): 117 s on 16 vCPUs (AMD EPYC)."]}